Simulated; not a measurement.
{"formula": "AgAuTe2", "space_group": "C2/m", "property": "electric field gradients and quadrupole couplings", "method": {"name": "r²SCAN+rVV10", "program": "dft", "known_error": "These runs use's own PAW data, which differ from the ground state's."}, "notes": ["The gradients are for atoms at rest. Vzz is the tensor's principal value of largest size. A coupling is the size of eQVzz/h, for the isotope's tabulated quadrupole moment Q (Stone, IAEA, INDC(NDS)-0833, 2021).", "Spin–orbit coupling is left out, which can move the gradients at and beside Au and Te. In our tests it moved some heavy elements' by next to nothing, and Bi's in Bi₂Se₃ by over half."], "caution": "Some of these results are doubtful; see the notes after them.", "structure": {"cell": {"a": 7.434, "b": 4.093, "c": 7.002, "beta": 110.66}, "sites": [["Ag", "2a", 0, 0, 0], ["Au", "2d", 0, 0.5, 0.5], ["Te", "4i", 0.2959, 0, 0.7471]], "relaxed_in": "r²SCAN+rVV10", "starting_structure": "a calculated one from the Alexandria database"}, "values": {"sites": {"Ag": {"Vzz_1e21_V_per_m2": 8.04, "asymmetry": 0.16}, "Au": {"Vzz_1e21_V_per_m2": -22.8, "asymmetry": 0.11, "Vzz_axis": "towards a neighbouring Te", "isotope": "197Au", "quadrupole_coupling_size_MHz": 301, "highest_NQR_line_MHz": 151}, "Te": {"Vzz_1e21_V_per_m2": 10.0, "asymmetry": 0.06}}}, "ground_state": {"method": "r²SCAN+rVV10", "program": "dft", "energy_above_hull_meV_per_atom": 63, "magnetic_order": "none"}, "notes_on_the_results": {"notes": ["By Löwdin's projections in the DFT code, Au's d orbitals hold 9.65 electrons, and dxy + dx²−y² − (dxz + dyz)/2 − dz² is +0.14, with z along the axis of Vzz. These counts move charge from anions to cations, so they compare only between sites with like neighbours, and to about 0.03 electron. A positive imbalance makes Vzz more positive, but uneven p orbitals, which aren't counted, often outweigh it.", "The gradient at Au is less sure than the known error says. Those of linear gold(I) were 11 to 38% too small, and those of square-planar gold(III) up to 1.9 mm/s off, most of all where the measured one is near zero.", "At Ag and Te, a coarser mesh of k-points may change the gradient by up to a quarter, or by 0.04 × 10²¹ V/m² where it is small."]}, "run_times": {"this_property": ["r²SCAN+rVV10 single point with electric field gradients (4 atoms, 10,976 k-points): 1.9 min on 16 vCPUs (Intel Xeon).", "r²SCAN+rVV10 single point with electric field gradients on a coarser k-mesh as a check (4 atoms, 4,000 k-points): 86 s on 4 vCPUs (Intel Xeon).", "r²SCAN+rVV10 single point (4 atoms, 2,048 k-points): 20 s on 16 vCPUs (Intel Xeon).", "Together these used 41 vCPU-minutes."]}}